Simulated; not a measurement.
{"step": "H in the O vacancy → the vacancy + H on a nearby anion, in a cell of charge +1", "site": "a vacancy of O", "place": "1.8 Å into the amorphous InGaZn₄O₇ from interface 1, amorphous InGaZn₄O₇ under amorphous HfO₂", "stack": "amorphous HfO₂ on amorphous InGaZn₄O₇", "series": ["the reactions of one O vacancy (at O92, a vacancy of O) in a stack of amorphous HfO₂ on amorphous InGaZn₄O₇, by the reagent", "the step H in the O vacancy → the vacancy + H on a nearby anion, in a cell of charge +1, at the O vacancy of amorphous InGaZn₄O₇ in a stack of amorphous HfO₂ on amorphous InGaZn₄O₇, by its depth at interface 1, amorphous InGaZn₄O₇ under amorphous HfO₂"], "model": "The clean cell has 263 atoms and is 11.0 × 11.0 Å in the plane. It repeats 14 Å of amorphous InGaZn₄O₇ and 12 Å of amorphous HfO₂, with no vacuum. The periodic stack has 14 Å of amorphous InGaZn₄O₇ and 12 Å of amorphous HfO₂, with two abrupt interfaces and no hydrogen. Both glasses were melted and quenched together, with walls to keep their cations from mixing, on the learned potential NEP89, and then annealed on the learned potential PET-MAD, while a restraint kept the layers from polarising along the normal. This one was chosen from 10 that r²SCAN relaxed, by their energies, gaps, built-in fields and odd coordinations. r²SCAN aged it by keeping whichever of 560 local disturbances lowered it, and relaxed its atoms and its period at a fixed area. It is one model of many possible local structures.", "method": "Plane-wave PAW DFT in our DFT code, with waves that fade out about a cutoff of 510 eV and end at 561, the one k-point (¼, ¼, ¼) and 0.01 eV of Gaussian smearing. A model of springs sketched routes for this step, with its possible partners and the sides from which they meet. A learned potential followed those, and proposed 4 routes. The meta-GGA r²SCAN took a single point at each one's top, and relaxed the ends of each, with all atoms free in a fixed lattice. It ran a climbing-image nudged elastic band of five inner images on 2 of them, and the one with about the lowest top is given, with a preference for the named bonds and for low ends. That path dipped under an end, so it was run again from the dip. The screened hybrid HSE06 then relaxed that route's ends and band again. The values in the double range-separated hybrid HISS are single points on HSE06's structures. A charge's periodic images are removed by this study's own solution of Komsa and Pasquarello's model for layered dielectrics. A band edge is the bulk's in the same functional, lined up by the potential in its layer. Every functional's start, top and end were solved with a search for lower electronic states. This is one step at one site of one model, and another mechanism can be lower. The energies have no vibrations, tunnelling or temperature.", "known_errors": "Against 10 measured activation energies of H₂'s reaction with dangling bonds and of the H's loss, with zero-point terms, HSE06 was 0.35 eV off on average (16% of their size). That missed our marks, but beat predicting no change between like cases. The others' mean misses were: HISS 0.36 eV (17%), r²SCAN 0.39 eV (18%). At the Si and Ge of a channel, its barriers counted from H₂ in the gas were on average 0.33 eV too low (21%), and its energies to free an H atom 0.48 eV too high (18%). Some of the measured barriers count from H₂ dissolved in the oxide, which could move that first error by 0.1 eV (6%) either way. Those are all in Si, SiGe, SiC or SiO₂, and no other material's, passivant's or step's energy was checked. In 162 cases drawn at random, a wider search from another seed found a top over 0.1 eV lower in r²SCAN for 11, by up to 1.05 eV (65% of its barrier). In 124 cases, VASP's r²SCAN barrier on the same structures differed by 0.01 eV on average (0.9%).", "notes": ["In HSE06 the path passes a well of at least 0.53 eV, so it is more than one step, and only one of its tops was climbed.", "In r²SCAN another route's end, with the products placed otherwise, lies 0.10 eV under this one's, so the barrier from there is that much higher."], "conventions": "The reaction energy is the end's less the start's. Each is this route's own local minimum, with the reactants or the products side by side, and their lowest form can lie well under it. Atoms keep their numbers in the clean stack, but for added ones and the site's own H, which follow those, and z runs across the layers. Each near atom is given in one periodic image, so a bond may cross the cell's edge. An IAO charge is an atom's charge in our DFT code's intrinsic atomic orbitals. This thin cell's gap is wider than the bulk's, so it can hold a carrier on atoms that it would leave in a thick layer.", "bonds_in_HSE06": {"broken": ["Ga9–H264", "In14–O97", "In14–O190", "Zn64–O109"], "formed": ["In21–O137", "Zn32–O185", "Zn64–O97", "Hf179–O198", "O190–H264"]}, "barrier_eV": {"HSE06": 1.27, "HISS": 1.53, "r²SCAN": 1.23}, "reverse_barrier_eV": {"HSE06": 0.97, "HISS": 1.06, "r²SCAN": 0.81}, "reaction_energy_eV": {"HSE06": 0.3, "HISS": 0.48, "r²SCAN": 0.42}, "agreement_of_the_functionals": {"spread_of_the_barrier": "0.30 eV, or 24% of HSE06's barrier", "all_give_the_reaction_energy_one_sign": true}, "paths": {"HSE06": {"distance_along_it_angstrom": [0.0, 1.3, 2.88, 4.13, 5.64, 6.6, 8.14], "uncorrected_energy_eV": [0.0, 1.27, 0.92, 0.42, 0.94, 0.89, 0.32], "lengths_angstrom": {"Ga9–H264": [1.61, 1.83, 2.62, 3.62, 3.21, 3.49, 3.63], "In14–O97": [2.25, 2.25, 2.5, 2.69, 2.21, 2.41, 2.84], "In14–O190": [2.15, 2.12, 2.7, 3.05, 2.15, 2.45, 3.14], "In14–H264": [2.2, 2.34, 2.24, 2.28, 2.49, 2.5, 2.2], "In21–O137": [2.68, 2.46, 2.29, 2.21, 2.65, 2.4, 2.21], "Zn32–O185": [2.88, 2.86, 2.2, 2.09, 2.08, 2.09, 2.11], "Zn32–H264": [2.83, 2.36, 2.16, 2.31, 2.14, 2.09, 2.44], "Zn64–O97": [2.76, 2.77, 2.68, 2.58, 2.79, 2.72, 2.19], "Zn64–O109": [2.12, 2.12, 2.11, 2.18, 2.11, 2.11, 2.61], "Hf179–O198": [3.06, 2.88, 2.66, 2.66, 2.57, 2.62, 2.59], "O190–H264": [2.35, 1.23, 0.97, 0.97, 0.98, 0.97, 0.97]}}, "r²SCAN": {"distance_along_it_angstrom": [0.0, 1.22, 2.16, 3.08, 4.08, 5.07, 6.09], "uncorrected_energy_eV": [0.0, 1.22, 0.98, 0.73, 0.79, 0.61, 0.43], "lengths_angstrom": {"Ga9–H264": [1.61, 1.82, 2.32, 2.71, 3.45, 3.54, 3.61], "In14–O97": [2.27, 2.25, 2.23, 2.22, 2.23, 2.53, 2.82], "In14–O190": [2.16, 2.13, 2.21, 2.14, 2.22, 2.93, 3.13], "In14–H264": [2.16, 2.37, 2.46, 2.52, 2.5, 2.28, 2.18], "In21–O137": [2.55, 2.43, 2.48, 2.55, 2.56, 2.23, 2.22], "Zn32–O185": [2.89, 2.86, 2.44, 2.1, 2.07, 2.1, 2.1], "Zn32–H264": [2.84, 2.37, 2.18, 2.18, 2.1, 2.24, 2.44], "Zn64–O97": [2.74, 2.76, 2.79, 2.77, 2.77, 2.67, 2.21], "Zn64–O109": [2.12, 2.13, 2.12, 2.13, 2.1, 2.14, 2.57], "Hf179–O198": [3.06, 2.92, 2.8, 2.6, 2.63, 2.69, 2.63], "O190–H264": [2.37, 1.24, 0.97, 0.97, 0.98, 0.97, 0.98]}}}, "hydrogen's_vibrations_in_r²SCAN": {"moving_atoms_with_all_others_held": ["H264"], "harmonic_modes_per_cm": {"start": [573, 819, 1738], "top": ["1102i", 982, 1101], "end": [704, 733, 3220]}, "zero_point_energy_to_add_eV": {"barrier": {"H": -0.065, "D": -0.046}, "reverse_barrier": {"H": -0.16, "D": -0.113}, "reaction_energy": {"H": 0.095, "D": 0.067}}}, "rates": {"about": "Estimates as (kT/h) exp(−barrier/kT), with any zero-point term above, and with no entropy or tunnelling. They are for atoms that already lie as at that end, so the supply of a reactant isn't in them. A barrier under 0.15 eV has none, nor has a path with no top between its ends, or an end that is held or that lies over a dip. The isotope ratio is from the harmonic partition functions of the modes above. An error of 0.1 eV is a factor of 18 at 125 °C, and of 6 at 400 °C.", "forward at 125 °C": {"log10_per_second": {"HSE06": -2.3, "HISS": -5.6, "r²SCAN": -1.8}, "spread_in_decades": 3.8, "rate_over_that_with_D_for_every_moving_H": 2.0}, "forward at 400 °C": {"log10_per_second": {"HSE06": 4.1, "HISS": 2.2, "r²SCAN": 4.4}, "spread_in_decades": 2.2, "rate_over_that_with_D_for_every_moving_H": 1.6}, "reverse at 125 °C": {"log10_per_second": {"HSE06": 2.7, "HISS": 1.5, "r²SCAN": 4.7}, "spread_in_decades": 3.2, "rate_over_that_with_D_for_every_moving_H": 4.3}, "reverse at 400 °C": {"log10_per_second": {"HSE06": 7.1, "HISS": 6.4, "r²SCAN": 8.3}, "spread_in_decades": 1.9, "rate_over_that_with_D_for_every_moving_H": 2.5}}, "electrons_in_HSE06": {"gap of amorphous InGaZn₄O₇, eV": 2.47, "start": {"iao_charges": {"H264": -0.24, "Ga9": 0.81, "Zn53": 1.49, "In14": 1.03, "Zn32": 1.51, "O190": -1.11}}, "top": {"iao_charges": {"H264": 0.12, "Ga9": 0.48, "Zn53": 1.49, "In14": 1.05, "Zn32": 1.51, "O190": -1.04}, "localised orbitals over the valence edge of amorphous InGaZn₄O₇": [{"eV": 1.73, "spin": "both", "filling": 1.0, "largest_shares": {"H264": 0.22, "Ga9": 0.18, "O190": 0.18, "O241": 0.06}}]}, "end": {"iao_charges": {"H264": 0.3, "Ga9": 0.95, "Zn53": 1.49, "In14": 0.32, "Zn32": 1.53, "O190": -1.0}, "localised orbitals over the valence edge of amorphous InGaZn₄O₇": [{"eV": 1.6, "spin": "both", "filling": 1.0, "largest_shares": {"In14": 0.29, "H264": 0.13, "O137": 0.12, "O132": 0.07}}]}}, "ends_in_HSE06": {"start": [{"atom": "H264", "bonds_angstrom": {"Ga9": 1.612}}, {"atom": "Ga9", "bonds_angstrom": {"H264": 1.612, "O91": 1.861, "O122": 1.864, "O83": 1.948, "O241": 2.175}}, {"atom": "Zn53", "bonds_angstrom": {"O111": 1.947, "O217": 1.967, "O142": 2.031, "O190": 2.056}, "bond_angles_degrees": [82.4, 103.4, 109.0, 114.8, 119.2, 119.5]}, {"atom": "In14", "bonds_angstrom": {"O137": 2.083, "O190": 2.152, "O132": 2.203, "O143": 2.227, "O97": 2.25}}, {"atom": "Zn32", "bonds_angstrom": {"O117": 1.978, "O190": 1.988, "O81": 2.035, "O241": 2.045}, "bond_angles_degrees": [86.2, 87.2, 105.7, 118.2, 120.5, 138.0]}, {"atom": "O190", "bonds_angstrom": {"Zn32": 1.988, "Zn53": 2.056, "In14": 2.152, "Hf174": 2.314}, "bond_angles_degrees": [93.2, 93.3, 93.8, 103.1, 118.6, 142.4]}], "end": [{"atom": "H264", "bonds_angstrom": {"O190": 0.973}}, {"atom": "Ga9", "bonds_angstrom": {"O122": 1.843, "O91": 1.856, "O83": 1.858, "O241": 1.917}, "bond_angles_degrees": [87.4, 98.2, 98.3, 99.8, 126.1, 152.8]}, {"atom": "Zn53", "bonds_angstrom": {"O111": 1.92, "O217": 1.951, "O190": 1.997, "O142": 2.042}, "bond_angles_degrees": [77.7, 105.3, 106.1, 112.1, 120.4, 124.8]}, {"atom": "In14", "bonds_angstrom": {"O143": 2.162, "O137": 2.172, "O132": 2.268}, "bond_angles_degrees": [73.6, 93.1, 125.0]}, {"atom": "Zn32", "bonds_angstrom": {"O190": 1.989, "O117": 2.083, "O185": 2.114, "O241": 2.164, "O81": 2.169}}, {"atom": "O190", "bonds_angstrom": {"H264": 0.973, "Zn32": 1.989, "Zn53": 1.997, "Hf174": 2.274}, "bond_angles_degrees": [101.0, 102.4, 105.5, 110.2, 110.9, 126.2]}]}, "near_atoms_in_HSE06_angstrom": {"start": {"H264": [0.11, -0.3, -0.53], "O190": [-0.26, 1.75, 0.57], "Ga9": [0.59, -1.8, -0.21], "Zn53": [1.68, 1.18, 0.23], "In14": [-1.25, 1.26, -1.27], "Zn32": [-0.47, 0.52, 2.12], "O241": [-0.06, -1.47, 1.83], "O217": [2.55, -0.08, 1.47], "O111": [2.23, 1.22, -1.64], "O83": [1.5, -1.8, -1.94], "O122": [-0.84, -2.9, -0.69], "O137": [-2.88, 0.05, -0.8], "O117": [-2.37, -0.01, 2.13], "O132": [-0.39, 0.49, -3.15], "Zn59": [0.05, -1.41, -3.32], "O142": [2.07, 3.0, 1.06], "O97": [-0.54, 3.35, -1.7], "Zn64": [1.15, 1.76, -3.19], "Zn37": [-3.53, 1.06, 0.89], "O81": [0.19, 2.04, 3.3], "Hf167": [-2.0, -2.04, 2.63], "Hf174": [0.33, 3.54, 1.92], "O243": [-1.54, 4.18, 1.47], "O185": [1.27, -0.58, 4.14], "O143": [-2.52, 1.99, -2.95], "Zn36": [-1.9, 4.02, -0.5], "O199": [-1.64, -0.94, 4.38], "Ga4": [-1.93, 0.68, -4.32], "O109": [3.1, 1.5, -3.99], "In21": [-4.69, -0.85, -2.56], "O198": [-2.68, 0.25, -11.35], "Hf179": [-2.7, 0.71, 12.19]}, "top, those over 0.1 Å from the start": {"H264": [0.0, 0.0, 0.0], "O190": [-0.24, 1.16, 0.35], "Ga9": [0.61, -1.68, -0.35], "Zn53": [1.8, 1.12, 0.2], "In14": [-1.41, 1.22, -1.41], "Zn32": [-0.49, 0.48, 2.26], "O241": [-0.1, -1.49, 2.11], "O137": [-3.01, -0.01, -0.87], "Hf174": [0.42, 3.64, 2.01], "O243": [-1.46, 3.91, 1.48], "O198": [-2.68, 0.28, -11.48]}, "end, those over 0.1 Å from the start": {"H264": [-0.62, 1.36, 0.38], "O190": [0.07, 1.56, 1.03], "Ga9": [0.54, -2.05, -0.14], "Zn53": [1.88, 1.18, 0.27], "In14": [-1.65, 0.84, -1.49], "Zn32": [-0.3, 0.37, 2.59], "O241": [-0.03, -1.54, 1.62], "O217": [2.68, -0.14, 1.46], "O83": [1.27, -1.68, -1.8], "O122": [-0.96, -2.97, -0.7], "O137": [-3.47, -0.2, -0.92], "O117": [-2.28, 0.0, 2.07], "O132": [-0.49, 0.47, -3.4], "Zn59": [-0.08, -1.41, -3.3], "O142": [2.16, 2.99, 1.16], "O97": [-0.43, 3.39, -1.77], "Zn64": [0.81, 1.93, -2.84], "O81": [0.23, 2.25, 3.54], "Hf167": [-2.0, -2.07, 2.51], "Hf174": [0.44, 3.57, 2.03], "O243": [-1.45, 4.02, 1.44], "O185": [1.13, -0.44, 3.91], "O143": [-2.64, 1.98, -3.03], "Zn36": [-1.85, 3.79, -0.56], "O199": [-1.55, -0.94, 4.26], "Ga4": [-2.04, 0.68, -4.49], "In21": [-4.78, -0.91, -2.56], "O198": [-2.66, 0.31, -11.68], "Hf179": [-2.67, 0.7, 12.32]}}, "other_routes_in_r²SCAN": ["Its top lies 0.07 eV over the given one's."], "run_times": ["r²SCAN relaxation in our DFT code (263 atoms): 108 s on 16 vCPUs (AMD EPYC).", "r²SCAN single point with a search for lower states in our DFT code, 4 runs (263 atoms): 173 to 278 s each on 32 vCPUs (AMD EPYC).", "sketches of the reaction's routes from a model of springs: 5 s on 2 vCPUs (AMD EPYC).", "searches for saddles and their ends with a learned potential, and not DFT (263 atoms): 57 s on one shared H100.", "r²SCAN single point in our DFT code, 4 runs (263 atoms): 99 to 111 s each on 16 vCPUs (AMD EPYC, Intel Xeon).", "r²SCAN relaxation of a reaction's end in our DFT code, 10 runs (263 atoms): 157 to 465 s each on 16 vCPUs (AMD EPYC).", "r²SCAN elastic band in our DFT code, 3 runs (263 atoms): 981 to 1,596 s each on 32 vCPUs (AMD EPYC).", "HSE06 relaxation in our DFT code (263 atoms): 42 s on one H200.", "HSE06 single point with a search for lower states in our DFT code (263 atoms): 1,211 s on 32 vCPUs (AMD EPYC).", "HSE06 relaxation of a reaction's end in our DFT code, 2 runs (263 atoms): 26 to 28 s each on one H200.", "HSE06 elastic band in our DFT code (263 atoms): 346 s on one H100.", "HSE06 single point with a search for lower states in our DFT code (263 atoms): 67 s on one H100.", "HSE06 single point with a search for lower states in our DFT code, 2 runs (263 atoms): 64 to 65 s each on one H200.", "HISS single point with a search for lower states in our DFT code, 3 runs (263 atoms): 86 to 95 s each on one H200.", "HISS single point with a search for lower states in our DFT code (263 atoms): 1,617 s on 32 vCPUs (AMD EPYC).", "r²SCAN displacements of hydrogen in our DFT code, 3 runs (263 atoms): 328 to 450 s each on 16 vCPUs (AMD EPYC)."]}